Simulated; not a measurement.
{"formula": "Ta3O7F", "space_group": "Cmmm", "property": "Bader charges", "method": {"name": "r²SCAN, with Bader's analysis of the density", "program": "our DFT code", "known_error": "In our tests on over 100 crystals, our DFT code's and VASP's mean charges of an element differed by 0.01 e in the median, and by about 0.3 e at most, in perchlorates, where our DFT code's match a calculation with all the electrons."}, "notes": ["Sites are numbered by element in the order of the structure's list, and are given only where an element's atoms differ by 0.05 e or more.", "A Bader charge is not an oxidation state: in a salt it's usually smaller, and in an alloy it also counts how the atoms share the space.", "Our own script averages the atoms' charges, and gives any maximum of the density on a bond between two like atoms of a non-metal or metalloid to those atoms.", "The values leave out spin–orbit coupling.", "The remaining notes are on the crystal's structure and ground state.", "The gap in r²SCAN is typically 20 to 30% too narrow, by our tests."], "caution": "The crystal's structure or ground state is in some doubt; see the notes after the results.", "structure": {"cell": {"a": 6.443, "b": 10.71, "c": 3.843}, "sites": [["Ta", "2a", 0, 0, 0], ["Ta", "4i", 0, 0.302, 0], ["O", "2d", 0, 0, 0.5], ["O", "4j", 0, 0.3147, 0.5], ["O", "8p", 0.1913, 0.1463, 0], ["F", "2b", 0.5, 0, 0]], "relaxed_in": "r²SCAN", "starting_structure": "a calculated one from the Materials Project"}, "values": {"mean_charges_e": {"Ta": 3.11, "O": -1.22, "F": -0.76}, "charges_of_unlike_sites_e": {"O1": -1.2, "O2": -1.18, "O3": -1.25}, "mean_basin_volumes_Å3": {"Ta": 8.8, "O": 13.3, "F": 12.8}}, "ground_state": {"method": "r²SCAN", "program": "our DFT code", "energy_above_hull_meV_per_atom": 0, "magnetic_order": "none"}, "notes_on_the_results": {"notes": ["The remaining notes are on the crystal's structure and ground state.", "Learned potentials relaxed some other structures of this formula and put them higher, and DFT didn't calculate them, so one may still be lower."]}, "run_times": {"this_property": ["Our DFT code, r²SCAN single point with Bader charges (11 atoms, 288 k-points): 17 s on 4 vCPUs (AMD EPYC)."]}}